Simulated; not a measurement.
{"title": "Diffusion of Cu through Au, by vacancies", "series": ["Cu in elemental metals, on the host's site", "Guests in Au, on the host's site"], "method": "Plane-wave PAW DFT in our DFT code, in a neutral periodic cell of the ideal crystal, of fixed size, at 0 K, with no zero-point energy or spin–orbit coupling. The learned potential PET-MAD-S 1.6 proposed starting structures, and gives none of the values. r²SCAN relaxed them with quicker settings: a 2×2×2 k-mesh, a smearing of 0.2 eV, coarser grids, larger cores for a host's late metals, and plane waves that fade out around 390 eV. r²SCAN's energies are single points at those structures, on a 6×6×6 mesh (interpolated from a coarser one) with that cutoff at 450 eV and a search for lower electronic and magnetic states, and are extrapolated from a smearing of 0.1 eV to none. PBEsol, RPBE and optB86b-vdW gave single points on the coarse mesh, with spin only where r²SCAN has moments and with those structures stretched to each one's own lattice, and take r²SCAN's correction for the mesh.", "search": "The potential found 3 forms and tried 33 paths between them. r²SCAN then made 4 relaxations, screened the saddles that could matter by single points, and made 2 climbing-image elastic bands, from bent starts. No saddle's vibrations were calculated. The search allows one vacancy, within 5.3 Å of the guest, and at most one host atom on a wrong site, so it leaves out clusters of vacancies. This is diffusion through the perfect lattice, while in a real film grain boundaries are often much faster.", "definitions": "The migration barrier is the highest saddle of the lowest path found on which the guest can travel without end, over the defect's lowest form. The pair has to travel as a whole, so the vacancy must also get round the guest, or leave it and come back. A binding energy is positive where the two attract. The activation energies are the highest saddle over the lone guest on its site, with and without the cost of making the vacancy, and hold at low temperature while few guests are paired. But where a vacancy costs less than the binding energy, most guests on these sites are paired in equilibrium, so the one with equilibrium vacancies counts from the pair, and equals the migration barrier. Clusters aren't allowed for. A guest that prefers another sort of site has to pay that difference too. A removed host atom joins the host. A relaxation volume is by how much the defect would swell a free crystal, and directions are on the conventional cell's three axes.", "known_errors": "Against measurements, the main method's activation energies were 7% off on average (0.23 eV, and at worst 32% too low, for Pt in Pt) for self-diffusion in 9 metals, and 6% off on average (0.22 eV, and at worst 17% too high, for Al in Zr) for 14 solutes in Ni, W, Ti and Zr. Differences between guests in one host were off by 0.28 eV, which is 74% of their mean size, and 10 of the 11 over 0.3 eV had the right sign. That misses our mark for the differences. The barrier wasn't checked apart from the other terms. In tests, a final mesh 1.6 times as dense moved 9 barriers by 0.01 eV on average (0.4% of their size, and 0.03 eV at most), and 21 vacancies' formation energies by 0.03 eV on average (1.4% of their size, and 0.13 eV at most). Cells of twice the size moved 14 barriers by 0.09 eV on average (3.0% of their size, and 0.39 eV at most), and 12 vacancies' formation energies by 0.07 eV on average (2.3% of their size, and 0.29 eV at most). VASP in our DFT code's place moved 7 barriers by 0.01 eV on average (0.3% of their size, and 0.02 eV at most), and 4 vacancies' formation energies by 0.01 eV on average (0.3% of their size, and 0.02 eV at most). The search can miss a lower path or form. Of 53 routes that a test searched again, twice as hard and with other potentials, 4 ended with a saddle or a resting form over 0.1 eV lower, and 2 with one that much higher, by up to 23% of the barrier. Binding energies are less sure in proportion. The denser mesh moved 7 of them by 0.03 eV on average (9% of their size, and 0.06 eV at most), and the larger cells moved 10 by 0.04 eV (10%, and 0.14 eV at most).", "host": {"name": "Au", "structure": "face-centred cubic", "space_group": "Fm-3m (225)", "r²SCAN lattice constants, Å": [4.125, 4.125, 4.125], "r²SCAN bulk modulus, GPa": 154, "supercell": "108 sites, at least 12.37 Å from their images"}, "values": {"migration barrier, eV": {"r²SCAN": 0.51, "PBEsol": 0.65, "RPBE": 0.5, "optB86b-vdW": 0.57}, "vacancy's formation energy, eV": {"r²SCAN": 0.43, "PBEsol": 0.66, "RPBE": 0.29, "optB86b-vdW": 0.61}, "activation energy with equilibrium vacancies, eV": {"r²SCAN": 0.93, "PBEsol": 1.29, "RPBE": 0.78, "optB86b-vdW": 1.16}, "binding energy of the lowest pair, eV": {"r²SCAN": 0.01, "PBEsol": 0.02, "RPBE": 0.01, "optB86b-vdW": 0.01}, "activation energy at a fixed concentration of vacancies, eV": {"r²SCAN": 0.5, "PBEsol": 0.63, "RPBE": 0.49, "optB86b-vdW": 0.55}, "r²SCAN binding energy of a pair 5.05 Å apart, eV": -0.02, "the path's highest hop that moves the guest": {"in which": "the guest moves 2.98 Å", "its top over the lowest pair, eV": {"r²SCAN": 0.51, "PBEsol": 0.65, "RPBE": 0.5, "optB86b-vdW": 0.57}}, "directions": "That barrier is for travel in all three dimensions.", "agreement": "r²SCAN, PBEsol, RPBE and optB86b-vdW put the migration barrier from 0.50 to 0.65 eV, a spread of 29% of r²SCAN's value."}, "rates": {"about": "Each is log₁₀ of a rate in s⁻¹, as ν exp(−E/kT) with that functional's energy. ν is 1.8 THz, the frequency in a sine-shaped well of the limiting hop's r²SCAN height, length and mass. That leaves out the entropy and the number of equivalent hops, which can add two or more decades, and an error of 0.1 eV is 0.75 decades at 400 °C.", "one pair's passages over the highest saddle": {"100 °C": {"r²SCAN": 5.3, "PBEsol": 3.5, "RPBE": 5.6, "optB86b-vdW": 4.6}, "400 °C": {"r²SCAN": 8.4, "PBEsol": 7.4, "RPBE": 8.5, "optB86b-vdW": 8.0}, "800 °C": {"r²SCAN": 9.9, "PBEsol": 9.2, "RPBE": 9.9, "optB86b-vdW": 9.6}}, "one guest atom's, with equilibrium vacancies": {"100 °C": {"r²SCAN": -0.3, "PBEsol": -5.2, "RPBE": 1.8, "optB86b-vdW": -3.4}, "400 °C": {"r²SCAN": 5.3, "PBEsol": 2.6, "RPBE": 6.5, "optB86b-vdW": 3.6}, "800 °C": {"r²SCAN": 7.9, "PBEsol": 6.2, "RPBE": 8.6, "optB86b-vdW": 6.8}}}, "the lowest form, in r²SCAN": {"form": "The guest is on a site of Au, 0.03 Å from its centre. Empty site: Au (4.1 Å from the guest).", "guest's nearest atoms' distances, Å": {"Au": [2.84, 2.84, 2.84, 2.84, 2.84, 2.84, 2.84, 2.84, 2.88, 2.88, 2.88, 2.88]}, "guest's Bader charge, e": 0.44, "guest's Bader volume, Å³": 11.7, "guest's moment, μB": 0.0, "relaxation volume, Å³": -11.9, "atoms around the guest (x y z from it, Å)": "Au 2.01 0.01 -2.01; Au -2.01 0.01 -2.01; Au -2.01 0.01 2.01; Au 2.01 0.01 2.01; Au 0.00 -2.03 -1.98; Au 0.00 -2.03 1.98; Au -1.98 -2.03 0.00; Au 1.98 -2.03 0.00; Au 0.00 2.05 -2.02; Au 0.00 2.05 2.02; Au -2.02 2.05 0.00; Au 2.02 2.05 0.00"}, "the highest saddle, in r²SCAN": {"on a hop in which": "the guest moves 2.98 Å", "guest's nearest atoms' distances, Å": {"Au": [2.55, 2.55, 2.56, 2.56, 3.05, 3.06, 3.11, 3.11]}, "guest's Bader charge, e": 0.42, "guest's Bader volume, Å³": 14.1, "guest's moment, μB": 0.0, "relaxation volume, Å³": -8.7, "atoms around the guest (x y z from it, Å)": "Au 1.00 -1.00 -2.12; Au 1.00 -1.00 2.12; Au -1.03 1.03 -2.11; Au -1.03 1.03 2.11; Au 2.92 -0.89 0.00; Au 0.90 -2.92 0.00; Au -2.96 0.93 0.00; Au -0.93 2.96 0.00"}, "path": {"about": "Energies here are r²SCAN's with the quicker settings, over form A, which is the lowest with the final ones. These hops can be repeated without end, and each round advances the guest by 1.46 Å along [1 0 -1] on average.", "forms": {"A": {"energy, eV": 0.0, "form": "The guest is on a site of Au, 0.03 Å from its centre. Empty site: Au (4.1 Å from the guest)."}, "B": {"energy, eV": 0.08, "form": "The guest is on a site of Au, 0.03 Å from its centre. Empty site: Au (2.9 Å from the guest)."}}, "hops": [{"from": "B", "to": "B", "in which": "the guest moves 2.98 Å", "top, eV": 0.48}, {"from": "B", "to": "B", "in which": "an atom of Au moves 2.65 Å", "top, eV": 0.37}]}, "run_times": ["r²SCAN relaxation of the perfect supercell, in our DFT code (108 atoms): 112 s on 16 vCPUs (AMD EPYC).", "r²SCAN single points at the full cutoff, on the fine mesh with a search for lower electronic states, and on the coarse mesh, in our DFT code, 7 runs (107 to 108 atoms): 39 to 52 s each on one H100.", "single points in PBEsol, RPBE, optB86b-vdW, in our DFT code, 4 runs (107 to 108 atoms): 10 to 28 s each on one H100.", "relaxations of a reference crystal or molecule in each functional, in our DFT code, 4 runs (1 atoms): 7 to 14 s each on 8 vCPUs (AMD EPYC, Intel Xeon).", "a search for forms and paths with the learned potential PET-MAD-S 1.6, which only proposes structures (107 atoms): 667 s on 8 vCPUs (AMD EPYC).", "a stretch of the search for the lowest path, which is many r²SCAN relaxations and elastic bands, in our DFT code (107 atoms): 45 s on one H100.", "a search for single sites' forms with the learned potential PET-MAD-S 1.6, which only proposes structures, 2 runs (107 to 108 atoms): 162 to 205 s each on 4 vCPUs (AMD EPYC, Intel Xeon).", "r²SCAN relaxations of one site, in our DFT code, 2 runs (107 to 108 atoms): 84 to 100 s each on 8 vCPUs (AMD EPYC, AMD EPYC 9755)."]}